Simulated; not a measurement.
{"formula": "Ag2HgGeTe2Se2", "space_group": "C2", "property": "Bader charges", "method": {"name": "r²SCAN+rVV10, with Bader's analysis of the density", "program": "our DFT code", "known_error": "In our tests on over 100 crystals, our DFT code's and VASP's mean charges of an element differed by 0.01 e in the median, and by about 0.3 e at most, in perchlorates, where our DFT code's match a calculation with all the electrons."}, "notes": ["A Bader charge is not an oxidation state: in a salt it's usually smaller, and in an alloy it also counts how the atoms share the space.", "Our own script averages the atoms' charges, and gives any maximum of the density on a bond between two like atoms of a non-metal or metalloid to those atoms.", "The values leave out spin–orbit coupling.", "The remaining notes are on the crystal's structure and ground state.", "The ground state's two gaps alone don't show whether spin–orbit coupling has inverted the bands.", "r²SCAN+rVV10 puts Cu's and Ag's filled d levels too high, so such a compound's gap is typically 0.6 to 1.1 eV too narrow, and can close."], "caution": "The crystal's structure or ground state is in some doubt; see the notes after the results.", "structure": {"cell": {"a": 13.499, "b": 6.108, "c": 6.079, "beta": 115.28}, "sites": [["Ag", "4c", 0.2451, 0, 0.2891], ["Hg", "2a", 0, 0.4065, 0], ["Ge", "2b", 0, 0.9214, 0.5], ["Te", "4c", 0.1357, 0.1824, 0.8364], ["Se", "4c", 0.1112, 0.7208, 0.3556]], "relaxed_in": "r²SCAN+rVV10", "starting_structure": "a calculated one from the Open Quantum Materials Database"}, "values": {"mean_charges_e": {"Ag": 0.23, "Hg": 0.29, "Ge": 0.74, "Te": -0.19, "Se": -0.56}, "mean_basin_volumes_Å3": {"Ag": 23.7, "Hg": 28.3, "Ge": 18.5, "Te": 36.3, "Se": 29.9}}, "ground_state": {"method": "r²SCAN+rVV10", "program": "our DFT code", "energy_above_hull_meV_per_atom": 32, "magnetic_order": "none"}, "notes_on_the_results": {"notes": ["The remaining notes are on the crystal's structure and ground state.", "The crystal's relaxation moved far from the starting structure."]}, "run_times": {"this_property": ["Our DFT code, r²SCAN+rVV10 single point with Bader charges (8 atoms, 200 k-points): 49 s on 4 vCPUs (AMD EPYC)."]}}